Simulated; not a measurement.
{"material": "an amorphous solid of 24.0% Y₂O₃, 21.0% Al₂O₃, 55.0% SiO₂ by moles", "nominal_atomic_percent": {"Al": 10.77, "O": 62.82, "Si": 14.1, "Y": 12.31}, "how_its_cells_were_made": "The learned potential PET-MAD-S 1.6 cooled 6 melts of about 100 atoms (starting temperature 3700 to 4200 K) at 80 to 93 K/ps, with its pressure corrected to DFT's, to 45% of their starting temperature, and then to 300 K in a few ps. VASP, in r²SCAN+rVV10 without spin, then relaxed each glass's atoms and volume at 0 K. Springs kept the hot anions from pairing. So fast a quench leaves more disorder than a real glass has, and the composition may really crystallise or unmix.", "cell": "Number 1 of 6. One cell's values scatter about the glass's.", "atoms_in_the_cell": {"Al": 11, "O": 64, "Si": 14, "Y": 13}, "structure": {"method": "A learned potential's quench, last relaxed in r²SCAN+rVV10 by our DFT code.", "cubic_cell_side_angstrom": 11.032, "positions_angstrom": {"Al": [[8.15, 8.15, 6.69], [3.95, 10.99, 4.87], [9.89, 10.78, 3.33], [6.63, 4.27, 1.91], [1.68, 9.1, 4.13], [1.6, 6.65, 10.86], [0.34, 3.05, 2.61], [10.0, 6.99, 0.62], [3.6, 0.9, 10.17], [10.58, 4.31, 10.97], [6.62, 5.8, 6.54]], "O": [[5.19, 0.64, 10.77], [2.73, 10.45, 9.77], [6.73, 3.0, 3.12], [10.32, 7.44, 9.97], [0.95, 3.92, 7.37], [7.18, 9.52, 5.89], [10.63, 0.32, 4.87], [4.81, 8.84, 9.07], [2.45, 8.27, 2.88], [2.85, 8.73, 7.56], [4.47, 4.74, 9.98], [7.16, 4.36, 5.36], [10.95, 2.82, 0.86], [8.73, 8.82, 8.37], [3.63, 5.98, 3.57], [6.69, 7.96, 3.14], [9.37, 3.97, 9.74], [5.33, 6.82, 0.61], [10.33, 0.44, 1.82], [5.07, 9.77, 1.69], [5.15, 6.35, 5.64], [7.62, 3.53, 0.71], [7.32, 0.59, 7.87], [6.51, 1.88, 5.56], [6.89, 9.68, 10.74], [6.59, 7.42, 7.58], [4.73, 3.81, 4.59], [1.56, 8.03, 5.47], [8.25, 6.42, 6.13], [2.55, 1.86, 0.24], [9.32, 7.01, 3.47], [1.33, 6.41, 7.42], [4.32, 1.14, 3.66], [3.81, 2.05, 8.85], [0.32, 8.78, 7.86], [8.38, 7.56, 1.03], [1.74, 4.09, 2.56], [4.92, 4.3, 1.47], [9.86, 2.14, 6.99], [2.91, 5.93, 0.83], [0.63, 7.29, 1.15], [4.63, 9.39, 4.47], [2.16, 10.72, 4.74], [8.73, 9.41, 3.35], [1.35, 1.81, 3.52], [1.35, 1.66, 6.28], [0.33, 5.35, 5.07], [7.02, 0.37, 1.65], [4.51, 0.04, 6.53], [9.98, 5.35, 1.16], [10.34, 10.16, 9.86], [7.46, 5.55, 2.7], [2.43, 7.8, 9.92], [9.65, 8.55, 5.75], [8.38, 0.72, 3.86], [5.74, 4.56, 7.6], [8.75, 1.61, 10.58], [9.84, 3.27, 3.4], [0.75, 1.98, 8.94], [0.02, 9.15, 3.57], [2.84, 4.94, 5.89], [1.02, 5.05, 10.27], [6.94, 5.58, 9.82], [6.72, 3.04, 9.38]], "Si": [[6.28, 3.2, 4.66], [10.25, 8.74, 9.04], [5.97, 10.63, 0.69], [1.08, 0.95, 4.86], [1.47, 7.99, 7.06], [3.2, 9.0, 9.2], [8.14, 3.1, 10.26], [9.71, 8.45, 4.19], [7.88, 7.1, 2.5], [4.41, 5.5, 0.46], [5.98, 4.52, 9.18], [0.34, 2.36, 7.4], [4.11, 5.32, 4.95], [1.3, 5.18, 6.35]], "Y": [[6.66, 10.21, 3.59], [5.14, 8.85, 6.63], [6.57, 7.69, 9.86], [0.36, 0.85, 10.94], [8.22, 10.83, 9.56], [8.57, 1.9, 2.0], [2.34, 3.5, 9.43], [9.14, 5.01, 4.58], [5.52, 1.67, 7.54], [1.5, 6.21, 2.91], [3.42, 2.63, 2.47], [8.51, 0.71, 6.02], [4.51, 7.9, 2.6]]}}, "density": {"method": "The volume that VASP's r²SCAN+rVV10 gave after the learned potential's quench.", "known_error": "It was 4% from the measured density (root mean square) in 45 oxide glasses and dense films.", "g_per_cm3": 3.55}, "thermal_conductivity": {"method": "Calculated by the harmonic theory of Allen and Feldman, in r²SCAN+rVV10 without spin, by our plane-wave PAW DFT code. That relaxed the cell's atoms again at its volume, to 0.003 eV/Å, and found its force constants by perturbation theory, at 500 eV and Γ. They were interpolated to 4×4×4 wavevectors, with the long-ranged forces of the Born charges. A mode's diffusivity sums its couplings to the others by the heat flux, and we gave that sum's delta function a Gaussian's standard deviation of 1.3 meV, which is four spacings of the lower half of the modes. The modes have Bose–Einstein statistics, and the structure is frozen at every temperature. Anharmonicity, the long free paths of sound waves, any electrons' heat and a film's interfaces are left out.", "known_error": "It usually reads low, and it failed its check on films. For about 55 bulk oxide glasses at room temperature, it gave a median 0.8 of the measured value, and 0.65 to 1.1 for eight in ten. About a quarter of those were measured as diffusivities, which we multiplied by our own heat capacities. For 19 oxide and nitride films the median was 0.8 too, but that range was 0.5 to 1.6, and it predicted the changes between one laboratory's films no better than assuming none. In–Zn and In–Ga–Zn oxides read 0.45 to 0.75, and no oxide of Hf or Zr could be checked. Other temperatures are nearly unchecked, and the cold values can be much lower still, as Si₃N₄'s was at 100 K.", "at_300_k_w_per_m_k": 0.806, "along_x_y_and_z_at_300_k_w_per_m_k": [0.845, 0.81, 0.763], "by_temperature_w_per_m_k": {"100 K": 0.411, "150 K": 0.566, "200 K": 0.674, "250 K": 0.75, "300 K": 0.806, "400 K": 0.879, "500 K": 0.922, "600 K": 0.949}}, "dielectric_response": {"method": "Perturbation theory in r²SCAN+rVV10 by our DFT code, on a shifted 2×2×2 mesh, with the ions' part from the harmonic modes at Γ. One soft mode can dominate that part in a cell.", "known_error": "These weren't themselves checked against measurements. In 356 oxide cells both constants were a median 2% above those of a method in VASP, whose static constant erred by about 25% against measured oxides. That one was 1.6 to 1.8 times too high for five of nine films with much La or Zr, and only 0.4 to 0.6 of the four highest measured constants, those of Nb₂O₅, SrTa₂O₆, LaLuO₃ and a bismuth borate.", "electronic_dielectric_constant": 2.91, "static_dielectric_constant": 9.84, "mean_born_charges_e": {"Al": 2.69, "O": -1.91, "Si": 3.23, "Y": 3.66}}, "run_times": ["r²SCAN+rVV10 relaxation, perturbation theory with a field and Allen–Feldman sums in our DFT code (102 atoms): 528 s on 16 vCPUs (AMD EPYC)."]}